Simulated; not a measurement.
{"formula": "SrFeRhP2", "space_group": "I-4m2", "property": "relaxed structure and formation energy", "method": {"name": "r²SCAN", "program": "dft", "known_error": "On magnetic metals in our tests, it missed measured formation enthalpies by 0.08 eV per atom and volumes by 2% on average. Its competing phases and elements may have used any of our builds. Put on one zero, their energies agreed within 0.13 meV per atom in nine of ten, but about one magnetic run in fifty ended in another state."}, "notes": ["A learned potential took the relaxation's first steps, and DFT finished it. No distortion of lower symmetry was looked for, except any that an order of spins or orbitals brings, so the crystal may be unstable against one.", "The hull is built from a list of measured and predicted phases of these elements, in the same method. Most of those were relaxed by a learned potential and then loosely by DFT, which in a few left the potential's cell as it was.", "In our tests the cohesive energies of 22 transition metals missed by 0.4 eV per atom on average, and a compound carries its elements' errors in proportion.", "The states at the Fermi level are averaged over about 0.1 eV.", "Our list of phases has no other structure of this formula, so none was compared.", "r²SCAN puts the magnetic metals Cr, Fe and Co too low in energy beside many of their compounds, so one that has been made can seem unstable, most of all where that element is among its competing phases. In our tests, the formation energies of CoSb, Co₂P, Zr₂Co, HfCo₂, FeGe, FeSi and Cr₃Si lay about 0.1 to 0.2 eV per atom above measured ones, but those of Pt's alloys with Cr or Fe (CrPt₃, FePt, FePt₃ and Fe₃Pt) lay about as far below.", "r²SCAN can give a metal moments that are too large, or that the real one lacks, and can choose the wrong order."], "structure": {"cell": {"a": 3.975, "c": 11.474}, "sites": [["Sr", "2a", 0, 0, 0], ["Fe", "2c", 0, 0.5, 0.25], ["Rh", "2d", 0, 0.5, 0.75], ["P", "4e", 0, 0, 0.3514]], "relaxed_in": "r²SCAN", "before_relaxation": {"source": "a calculated one from the Open Quantum Materials Database", "space_group": "I-4m2", "cell": {"a": 3.875, "c": 11.752}, "sites": [["Sr", "2a", 0, 0, 0], ["Fe", "2c", 0, 0.5, 0.25], ["Rh", "2d", 0, 0.5, 0.75], ["P", "4e", 0, 0, 0.353]]}}, "values": {"formation_energy_eV_per_atom": -0.903, "energy_above_hull_meV_per_atom": 45, "cohesive_energy_eV_per_atom": 4.64, "band_gap_eV": 0.0, "states_at_fermi_level_per_eV_per_atom": 0.82, "unenhanced_sommerfeld_coefficient_mJ_per_K2_per_mol_of_atoms": 1.94, "density_g_per_cm3": 5.65, "volume_Å3_per_atom": 18.13, "magnetic_order": "antiferromagnetic", "kind_of_order_is_decided_in_this_method": true, "net_moment_μB_per_formula_unit": 0.0, "dimensions_of_bonding": 3, "is_polar": false, "nearest_neighbours_Å": {"Fe–P": 2.3, "Rh–P": 2.3, "Sr–P": 3.29}, "neighbours": {"Sr": "8 P at 3.29 Å [SrP₈ cube]", "Fe": "4 P at 2.30 Å and 4 Rh at 2.81 Å [FeP₄ tetrahedron, angles 105 to 119°]", "Rh": "4 P at 2.30 Å and 4 Fe at 2.81 Å [RhP₄ tetrahedron, angles 105 to 119°]", "P": "2 Fe at 2.30 Å, 2 Rh at 2.30 Å and 4 Sr at 3.29 Å"}, "shortest_distances_of_other_pairs_Å": {"Sr–Fe": 3.49, "Sr–Rh": 3.49, "Sr–Sr": 3.98, "Fe–Fe": 3.98, "Rh–Rh": 3.98}, "lowest_mixture_of_other_formulas": [{"formula": "SrFe2P2", "space_group": "I4/mmm", "share_of_atoms": 0.5, "formation_energy_eV_per_atom": -0.789, "structure_is_from": "the Materials Project"}, {"formula": "SrRh2P2", "space_group": "P3_221", "share_of_atoms": 0.5, "formation_energy_eV_per_atom": -1.105, "structure_is_by_analogy": true}], "energy_above_that_mixture_meV_per_atom": 45}, "notes_on_the_results": {"notes": ["Through its 8 P, Sr shares faces with 4 Sr, edges with 4 Sr, 4 Fe and 4 Rh, and corners with 8 Fe and 8 Rh. Through its 4 P, Fe shares edges with 4 Sr and 4 Rh, and corners with 8 Sr and 4 Fe (Fe–P–Fe 119°). Through its 4 P, Rh shares edges with 4 Sr and 4 Fe, and corners with 8 Sr and 4 Rh (Rh–P–Rh 119°).", "The formation energy is relative to fcc Sr (ferromagnetic in r²SCAN, unlike the real metal; the moments lower that metal by about 8 meV per Sr atom), ferromagnetic bcc Fe, fcc Rh and black P (measured enthalpies usually start from red P or else from white P, which lies higher)."]}, "run_times": {"relaxation_and_ground_state": ["The learned potential PET-OMat, first guess at the structure, which DFT may not use (5 atoms): 9 s on 4 vCPUs (AMD EPYC).", "r²SCAN single point, 13 runs: from 9 s (5 atoms, 512 k-points, light settings) to 43 s (10 atoms, 256 k-points, spin-polarised, light settings) on 4 vCPUs (AMD EPYC), summing to 4.5 min.", "r²SCAN single point, 4 runs (10 atoms): from 13 s (256 k-points, light settings) to 21 s (288 k-points, spin-polarised, light settings) on 16 vCPUs (AMD EPYC), summing to 69 s.", "r²SCAN relaxation, 4 runs (5 atoms): from 15 s (400 k-points, 6 steps) to 39 s (400 k-points, spin-polarised, 9 steps) on 4 vCPUs (AMD EPYC), summing to 1.8 min.", "r²SCAN relaxation, 2 runs (10 atoms, 200 k-points, spin-polarised): 9 s (2 steps) and 17 s (5 steps) on 16 vCPUs (AMD EPYC).", "r²SCAN single point with band energies (10 atoms, 560 k-points, bands at 207 k-points, spin-polarised): 46 s on 16 vCPUs (AMD EPYC).", "Together these used 63 vCPU-minutes."]}}